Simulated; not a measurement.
{"formula": "CaLa2BiO6", "space_group": "R3", "property": "band gap", "method": {"name": "HSE06, without phonons or spin–orbit coupling, but for the values that name the coupling", "program": "dft", "known_error": "We have no test on such magnets, and in our tests on 44 magnetic insulators of 3d metals HSE06 missed the measured gap by 0.7 eV on average."}, "notes": ["Whether the gap is direct is judged in the zone of the magnetic cell, which is twice as large as the crystal's primitive cell and folds its bands.", "That is with the moments along c, and is only an estimate, since a magnet's band edges may be other states in the two methods.", "The remaining notes are on the crystal's structure and ground state.", "r²SCAN can choose the wrong magnetic order, or give one to a crystal that really has none."], "caution": "The crystal's structure or ground state is in some doubt; see the notes after the results.", "values": {"band_gap_eV": 1.2, "gap_type": "indirect", "least_direct_gap_eV": 1.3, "band_gap_with_spin_orbit_eV": 1.2, "sizes_of_the_largest_moments_within_atomic_spheres_μB": {"O": 0.18, "Bi": 0.13}}, "structure": {"cell": {"a": 6.061, "c": 15.104}, "sites": [["Ca", "3a", 0, 0, 0], ["La", "3a", 0, 0, 0.2275], ["La", "3a", 0, 0, 0.7276], ["Bi", "3a", 0, 0, 0.5043], ["O", "9b", 0.0239, 0.7328, 0.6024], ["O", "9b", 0.0293, 0.3048, 0.1062]], "relaxed_in": "r²SCAN", "starting_structure": "a calculated one from the Alexandria database"}, "ground_state": {"method": "r²SCAN", "program": "dft", "energy_above_hull_meV_per_atom": 97, "band_gap_eV": 0.52, "band_gap_with_spin_orbit_eV": 0.52, "magnetic_order": "antiferromagnetic", "kind_of_order_is_decided_in_this_method": false}, "notes_on_the_results": {"notes": ["Spin–orbit coupling doesn't change the gap in r²SCAN on this structure, and so is taken not to change HSE06's.", "The coupling changes the ground state's gap by at most a third, and on average narrows its direct gaps by under a third of the least one, so the bands are taken not to be inverted by it.", "The remaining notes are on the crystal's structure and ground state.", "The magnetic order is undecided, since the lowest states are too close to rank with confidence.", "The gap depends on the order: in r²SCAN and on the same k-points, another state, with a net moment of 1.0 μB per formula unit, has a gap that is 0.27 eV narrower.", "By the formula's charges, its Bi has a partly filled s shell, so in the real crystal those ions may split into two valences, and have no moments. In our tests the lowest forms of BaBiO₃, SrBiO₃ and BiO₂ had two Bi sites and no moments."]}, "run_times": {"this_property": ["HSE06 single point with band energies (20 atoms, 25 k-points, bands at 4 k-points, spin-polarised): 83 s on 16 vCPUs (Intel Xeon)."]}}